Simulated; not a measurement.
{"formula": "CdSiP2", "space_group": "I-42d", "property": "point defect", "of": {"defect": "Li on Cd's site"}, "method": {"name": "DD-RSH-CAM supercell at one k-point, with the atoms relaxed from where r²SCAN left them after a search in PBEsol, and corrected for its size, with r²SCAN's changes of energy in a larger supercell of 96 atoms", "program": "VASP 6.6.1, with our DFT code for the band gap and the permittivities, and pydefect 0.10.1 for the correction", "known_error": "Four deep acceptors' levels were 0.4 to 1.2 eV deeper than measured; those tests had no larger supercell and no relaxation in the hybrid."}, "notes": ["Charges from +1 to −1 were calculated, in a supercell of 48 atoms whose images lie 10.4 Å apart. There, at one mean-value k-point, away from Γ, VASP relaxed seven defect structures with PBEsol, and then, with r²SCAN, the best at each charge that the defect held. A relaxation stops, often at its first step in the second functional, once it is predicted to gain under 4 meV more in the first or 8 meV in the second, and that gain is counted. One that runs out of steps may have up to 50 meV left. The size correction (after Kumagai and Oba) uses a static permittivity of 11.8 to 12.3 by axis.", "Only the nearest neighbours are listed, so longer bonds may be left out.", "The remaining notes are on the crystal's structure and ground state.", "The gap in r²SCAN is typically 20 to 30% too narrow, by our tests."], "caution": "Some of these results are doubtful; see the notes after them.", "structure": {"cell": {"a": 5.694, "c": 10.482}, "sites": [["Cd", "4a", 0, 0, 0], ["Si", "4b", 0, 0, 0.5], ["P", "8d", 0.2962, 0.25, 0.125]], "relaxed_in": "r²SCAN", "starting_structure": "a calculated one from the Open Quantum Materials Database"}, "values": {"host_band_gap_eV": 2.04, "stable_charges": [0, -1], "transition_levels": [{"charges": "0/-1", "above_valence_band_eV": null, "below_conduction_band_eV": null}]}, "ground_state": {"method": "r²SCAN", "program": "our DFT code", "energy_above_hull_meV_per_atom": 0, "magnetic_order": "none"}, "notes_on_the_results": {"notes": ["VASP then relaxed the perfect cell and two of the defect's structures in DD-RSH-CAM, on the same lattice. The perfect cell's atoms moved by up to 0.02 Å, which gained 0.02 eV, and the defect's structures were given the same moves beforehand. The valence-band top is the perfect cell's highest level, moved by r²SCAN's step from its k-point to the true top. The gap of 2.04 eV is DD-RSH-CAM's by our DFT code on r²SCAN's structure, less the 0.01 eV by which relaxing narrowed it at the cell's k-point. DD-RSH-CAM's share of exact exchange falls from 100% at short range to 10% at long range, which is the inverse of the crystal's electronic permittivity, and is half way between at 0.4 Å.", "A carrier is widely spread in the hybrid. In so small a cell its exchange with itself and the size correction then make its level too deep, so that isn't settled. In our tests such acceptors came out 0.15 to 0.35 eV deeper than measured.", "With r²SCAN, VASP also relaxed the states that are stable or nearly so in a larger supercell, of 96 atoms whose images lie 13.2 Å apart, and corrected them likewise. That changed their energies by +0.04 eV at 0 and +0.01 eV at −1. DD-RSH-CAM wasn't run in that cell, and its energies at those charges are given the same changes.", "As the Fermi level rises through the gap, the defect's charge goes from 0 to −1. (0/−1) isn't settled, and came out 0.12 eV above the valence-band top and 1.92 eV below the conduction-band bottom. No positive state was found to be stable in the gap.", "Counting from the valence-band top, the study from r²SCAN's energies, in HSE06's gap of 2.0 eV, has (0/−1) shallow, about 0.035 eV from the valence-band top by a hydrogen-like model.", "At a charge of −1, it has 4 P at 2.47 Å, where Cd had 4 P at 2.58 Å. At a charge of 0, with one unpaired electron and 36% of the atoms' spin on three P, it has 4 P at 2.47 to 2.50 Å, where Cd had 4 P at 2.58 Å.", "The defect's own relaxation in DD-RSH-CAM gained 0.02 eV at 0 and 0.01 eV at −1. At a charge of 0 a carrier has a wide orbital, which in so small a cell gains up to 0.19 eV too much by exchange with itself, so it may be bound that much less."]}, "run_times": {"this_property": ["Our DFT code, r²SCAN DFPT permittivity and Born charges with their ground state (8 atoms, 5×5×5 k-mesh, further k-points of its own for the field's response): 17 s on 16 vCPUs (AMD EPYC).", "Our DFT code, RPA@r²SCAN dielectric matrix at one q-point with its ground state (8 atoms, 4 k-points, 709 empty bands, 150 eV screening cutoff): 14 s on 16 vCPUs (Intel Xeon).", "Our DFT code, DD-RSH-CAM single point (8 atoms, 75 k-points): 26 s on 16 vCPUs (AMD EPYC).", "Our DFT code, DD-RSH-CAM's screened stand-in single point with band energies (8 atoms, 75 k-points, bands at 3 k-points): 37 s on 16 vCPUs (AMD EPYC).", "Our DFT code, r²SCAN single point (8 atoms, 75 k-points): 7 s on 4 vCPUs (AMD EPYC).", "Our DFT code, HSE06 single point with band energies (8 atoms, 75 k-points, bands at 3 k-points): 36 s on 16 vCPUs (AMD EPYC).", "Our DFT code, r²SCAN single point with band energies (8 atoms, 5×5×5 k-mesh, bands at 4 k-points): 8 s on 4 vCPUs (AMD EPYC).", "Our DFT code, r²SCAN DFPT Γ-point phonons, permittivity and Born charges with their ground state (8 atoms, 5×5×5 k-mesh, further k-points of its own for the field's response): 20 s on 16 vCPUs (AMD EPYC).", "pydefect, finite-size charge corrections, 10 runs: 2 s each on 4 vCPUs, summing to 20 s.", "Its runs, timed or not, include those on the perfect crystal, and the semilocal search for the defect's structures."]}}